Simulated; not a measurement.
{"material": "amorphous Be₂Y₂O₅ on 4H-SiC", "family": "amorphous insulators on GaN and silicon carbide", "design": {"channel": "4H-SiC", "host": "Y", "guest": "Be", "share": 0.5, "nitrogen": 0}, "what": "one cell of amorphous Be₂Y₂O₅", "formula": "Be26Y26O65", "method": "Quenched from the melt with the learned potential PET-MAD, which also gave the vibrations, and relaxed with its cell in r²SCAN (our DFT code). The gap with vibrations is from one snapshot, so its difference from the gap at rest is noisy. A gap is at Γ. It passes over one filled level for every 20 anions, and up to as many empty ones that are spread over fewer than ten atoms. The optical permittivity is from r²SCAN in VASP.", "check_against_measurements": {"summary": "Barriers for holes were compared with 18 photoemission values from three groups, mostly of simple oxides on GaN. A change of insulator within one group's values was 0.63 eV off, against 1.03 eV for predicting no change, but among the metal oxides alone it was hardly better than predicting no change. Barriers for electrons failed the same check (1.6 eV off, no better than no change), and oxynitrides, the interface's own dipole and the other properties are unchecked.", "properties": {"barrier for holes": {"bar": "missed, with an error in a change of 0.63 eV, where 0.5 was allowed and predicting no change gives 1.03", "least_change_taken_as_resolved": "0.65 eV"}}, "failed": {"barrier for electrons": "an error in a change of 1.63 eV, against a bar of 0.50 and 1.60 for predicting no change"}}, "known_limit": "Against 12 measured cases on GaN and SiC, ten of this method's conduction edges were within about 0.8 eV, as often high as low. MgO's was about 3 eV too low, and that of an oxide of Al and Ti 1.5 eV too high. So a change in the barrier for electrons between insulators was no better than predicting none.", "caveats": ["By our own rule, a cell is partly crystallised if its cations' strongest Bragg peak is over half a perfect crystal's. Glassy ones have 0.15 to 0.4 of it, and some lie between.", "The hybrid's gaps of these glasses can miss those of real films by about 2 eV either way. Silica's is 9.9 eV against a measured 8.9 (Afanas'ev and Stesmans, 2000), and MgO's barriers on GaN are 2.3 eV for holes and 0.1 for electrons, against a measured 1.2 and 2.8 (Supardan and colleagues, 2019)."], "quench_ps": 14.1, "partly_crystallised": false, "density_g_cm3": 4.267, "optical_permittivity_zz": 3.43, "gap_ev": {"r2scan": 4.547, "hse06": 5.596, "dielectric_dependent_pbe0": 6.722, "dielectric_dependent_pbe0_with_vibrations": 6.404}, "cations": {"Be": {"anions_around": 3.423, "median_bond_angstrom": 1.589}, "Y": {"anions_around": 6.885, "median_bond_angstrom": 2.314}}, "largest_force_left_ev_angstrom": 0.029, "structure_from_learned_potential": {"lattice_angstrom": [[11.206, 0.0, 0.0], [0.0, 11.206, 0.0], [0.0, 0.0, 11.206]], "sites_fractional": [["O", 0.1397, 0.6587, 0.2772], ["O", 0.4327, 0.9892, 0.6557], ["Y", 0.4747, 0.1348, 0.5361], ["O", 0.5696, 0.3303, 0.8338], ["Be", 0.1622, 0.0327, 0.6895], ["Be", 0.5483, 0.8834, 0.9107], ["Be", 0.7475, 0.1108, 0.0936], ["Be", 0.2521, 0.6043, 0.9875], ["O", 0.0425, 0.1196, 0.2091], ["Y", 0.0735, 0.5942, 0.8097], ["O", 0.0115, 0.8857, 0.8886], ["Be", 0.5559, 0.4677, 0.1538], ["Y", 0.4534, 0.2214, 0.9825], ["O", 0.1574, 0.7067, 0.9793], ["Be", 0.8883, 0.4347, 0.3276], ["Y", 0.1851, 0.3113, 0.5238], ["Be", 0.4157, 0.6513, 0.1502], ["O", 0.0325, 0.7408, 0.5246], ["O", 0.9412, 0.8843, 0.3776], ["Be", 0.1149, 0.8589, 0.8075], ["O", 0.2088, 0.9558, 0.7931], ["Be", 0.9288, 0.2065, 0.2526], ["O", 0.2531, 0.4531, 0.3949], ["Be", 0.8445, 0.6949, 0.8008], ["O", 0.4402, 0.1213, 0.1607], ["O", 0.5941, 0.8164, 0.3532], ["Be", 0.6015, 0.4185, 0.9361], ["Y", 0.1946, 0.6278, 0.4706], ["O", 0.8247, 0.2184, 0.1567], ["O", 0.8364, 0.6761, 0.4621], ["O", 0.8169, 0.0304, 0.9962], ["O", 0.5902, 0.2636, 0.4226], ["O", 0.8919, 0.619, 0.6904], ["Be", 0.2913, 0.179, 0.784], ["O", 0.1459, 0.7585, 0.7161], ["O", 0.3354, 0.5956, 0.6079], ["O", 0.8417, 0.8883, 0.5848], ["O", 0.0894, 0.1777, 0.9128], ["O", 0.0348, 0.5119, 0.5223], ["Be", 0.2932, 0.9167, 0.4068], ["Y", 0.8525, 0.3998, 0.0748], ["Y", 0.7733, 0.221, 0.5279], ["Y", 0.136, 0.4656, 0.2204], ["Y", 0.9915, 0.238, 0.7527], ["O", 0.9858, 0.275, 0.5548], ["O", 0.0809, 0.4059, 0.7686], ["O", 0.2061, 0.947, 0.3026], ["O", 0.6864, 0.4274, 0.19], ["Y", 0.7153, 0.1514, 0.8467], ["O", 0.3842, 0.7803, 0.1753], ["Y", 0.0153, 0.0389, 0.0238], ["Be", 0.2659, 0.0005, 0.9127], ["Y", 0.3927, 0.4485, 0.7347], ["O", 0.7694, 0.3745, 0.6953], ["O", 0.981, 0.3419, 0.2848], ["O", 0.5625, 0.4485, 0.6304], ["O", 0.9231, 0.6804, 0.9181], ["O", 0.4974, 0.4147, 0.03], ["Y", 0.2025, 0.8172, 0.1488], ["Be", 0.1158, 0.8309, 0.5899], ["O", 0.434, 0.8504, 0.8446], ["Y", 0.761, 0.9498, 0.3481], ["O", 0.8548, 0.0932, 0.697], ["Be", 0.5338, 0.9073, 0.4541], ["O", 0.5406, 0.6056, 0.163], ["O", 0.5891, 0.5894, 0.4351], ["O", 0.5949, 0.9958, 0.8321], ["O", 0.8582, 0.2932, 0.8916], ["Y", 0.2506, 0.1343, 0.2121], ["O", 0.0456, 0.4567, 0.0483], ["O", 0.0005, 0.8317, 0.1055], ["O", 0.4615, 0.395, 0.2427], ["Be", 0.9528, 0.4021, 0.5175], ["Be", 0.5639, 0.7216, 0.4517], ["O", 0.6401, 0.188, 0.0245], ["O", 0.3123, 0.5571, 0.1091], ["Be", 0.3762, 0.4212, 0.1281], ["O", 0.3258, 0.2973, 0.8387], ["O", 0.2116, 0.1719, 0.401], ["O", 0.8854, 0.5433, 0.2433], ["O", 0.2433, 0.837, 0.5125], ["Y", 0.7875, 0.8333, 0.0038], ["Be", 0.6204, 0.3359, 0.7002], ["Be", 0.9197, 0.9836, 0.6419], ["Y", 0.7284, 0.5421, 0.5828], ["Be", 0.0239, 0.7704, 0.9764], ["Be", 0.7874, 0.396, 0.8322], ["Be", 0.9526, 0.6292, 0.5566], ["O", 0.3724, 0.3132, 0.5784], ["O", 0.2721, 0.3204, 0.1144], ["O", 0.1951, 0.1637, 0.6837], ["Y", 0.0513, 0.0466, 0.3984], ["Be", 0.9057, 0.8027, 0.4952], ["O", 0.5977, 0.8623, 0.0316], ["O", 0.3676, 0.0846, 0.8648], ["Y", 0.9549, 0.7257, 0.2682], ["O", 0.2638, 0.5332, 0.8725], ["O", 0.6769, 0.0455, 0.2078], ["O", 0.0613, 0.9733, 0.6097], ["Y", 0.6133, 0.2424, 0.2302], ["O", 0.8264, 0.4159, 0.4548], ["Be", 0.4516, 0.9911, 0.7914], ["Y", 0.6642, 0.9003, 0.6692], ["O", 0.2219, 0.9919, 0.0438], ["O", 0.6225, 0.1972, 0.6592], ["Y", 0.1684, 0.3528, 0.9421], ["Y", 0.5103, 0.9297, 0.1897], ["O", 0.4204, 0.97, 0.4008], ["O", 0.7375, 0.779, 0.8084], ["Y", 0.6954, 0.6235, 0.2693], ["Y", 0.4606, 0.4309, 0.44], ["Y", 0.3558, 0.7947, 0.6761], ["O", 0.6338, 0.0056, 0.4928], ["O", 0.5323, 0.7914, 0.5639], ["O", 0.78, 0.7843, 0.1992], ["O", 0.7263, 0.4741, 0.929], ["O", 0.8673, 0.1267, 0.3789]]}, "structure_after_r2scan": {"lattice_angstrom": [[11.351, 0.036, 0.131], [0.036, 11.049, 0.104], [0.131, 0.104, 11.129]], "sites_fractional": [["O", 0.1342, 0.6568, 0.2781], ["O", 0.4374, 0.9876, 0.6596], ["Y", 0.4761, 0.1364, 0.5364], ["O", 0.573, 0.3246, 0.8342], ["Be", 0.1645, 0.0269, 0.6933], ["Be", 0.5528, 0.8771, 0.9129], ["Be", 0.7493, 0.1161, 0.094], ["Be", 0.2499, 0.6076, 0.9842], ["O", 0.0447, 0.1218, 0.2117], ["Y", 0.0687, 0.5877, 0.8163], ["O", 0.0105, 0.888, 0.8896], ["Be", 0.5519, 0.4713, 0.1461], ["Y", 0.457, 0.2177, 0.9787], ["O", 0.1553, 0.7112, 0.9779], ["Be", 0.8866, 0.4349, 0.3238], ["Y", 0.1865, 0.3137, 0.5285], ["Be", 0.4139, 0.6572, 0.1428], ["O", 0.0314, 0.7414, 0.5314], ["O", 0.9426, 0.8862, 0.3781], ["Be", 0.1175, 0.8515, 0.8151], ["O", 0.2143, 0.9461, 0.7959], ["Be", 0.9298, 0.2082, 0.2515], ["O", 0.2528, 0.455, 0.3934], ["Be", 0.8412, 0.6892, 0.8062], ["O", 0.4395, 0.1212, 0.159], ["O", 0.5924, 0.8169, 0.3522], ["Be", 0.602, 0.4176, 0.9324], ["Y", 0.192, 0.6289, 0.4712], ["O", 0.8315, 0.2214, 0.1521], ["O", 0.8398, 0.6774, 0.4668], ["O", 0.8174, 0.0342, 0.9959], ["O", 0.5891, 0.2684, 0.4212], ["O", 0.8903, 0.6106, 0.6969], ["Be", 0.295, 0.1738, 0.7836], ["O", 0.1444, 0.7514, 0.7207], ["O", 0.3382, 0.5948, 0.5997], ["O", 0.8405, 0.8919, 0.5872], ["O", 0.0908, 0.1744, 0.9124], ["O", 0.0323, 0.5091, 0.5185], ["Be", 0.2926, 0.9205, 0.4115], ["Y", 0.8524, 0.4054, 0.0676], ["Y", 0.7714, 0.2198, 0.5273], ["Y", 0.1386, 0.4631, 0.2187], ["Y", 0.9953, 0.2337, 0.7516], ["O", 0.989, 0.2681, 0.5509], ["O", 0.0936, 0.4005, 0.7585], ["O", 0.2068, 0.9477, 0.3073], ["O", 0.6813, 0.4301, 0.1787], ["Y", 0.7176, 0.1539, 0.8461], ["O", 0.3816, 0.786, 0.1749], ["Y", 0.0123, 0.0391, 0.0307], ["Be", 0.2625, 0.998, 0.9158], ["Y", 0.3917, 0.45, 0.7326], ["O", 0.7659, 0.3686, 0.691], ["O", 0.9829, 0.3449, 0.2836], ["O", 0.5621, 0.4497, 0.6314], ["O", 0.9199, 0.6801, 0.9242], ["O", 0.4939, 0.4172, 0.0239], ["Y", 0.1998, 0.8168, 0.1535], ["Be", 0.1141, 0.829, 0.5973], ["O", 0.4444, 0.8402, 0.844], ["Y", 0.7626, 0.9509, 0.3478], ["O", 0.8541, 0.0938, 0.7008], ["Be", 0.5339, 0.9071, 0.4556], ["O", 0.5375, 0.6111, 0.154], ["O", 0.5934, 0.5879, 0.4321], ["O", 0.5934, 0.9986, 0.8372], ["O", 0.864, 0.3, 0.8864], ["Y", 0.2504, 0.1325, 0.2133], ["O", 0.0481, 0.4609, 0.0402], ["O", 0.0004, 0.8339, 0.1092], ["O", 0.4588, 0.399, 0.2392], ["Be", 0.9544, 0.3963, 0.5092], ["Be", 0.5655, 0.7203, 0.4526], ["O", 0.644, 0.195, 0.0259], ["O", 0.312, 0.5635, 0.1051], ["Be", 0.3756, 0.4246, 0.1235], ["O", 0.3292, 0.2932, 0.8372], ["O", 0.2089, 0.1748, 0.4017], ["O", 0.8753, 0.5438, 0.2376], ["O", 0.2415, 0.8396, 0.5189], ["Y", 0.7889, 0.8363, 0.0029], ["Be", 0.6188, 0.3336, 0.6984], ["Be", 0.9189, 0.9808, 0.6504], ["Y", 0.7288, 0.5408, 0.5805], ["Be", 0.0219, 0.7721, 0.9804], ["Be", 0.7886, 0.399, 0.8248], ["Be", 0.9522, 0.6266, 0.561], ["O", 0.3729, 0.3146, 0.5779], ["O", 0.2708, 0.324, 0.1143], ["O", 0.201, 0.1581, 0.6846], ["Y", 0.0489, 0.052, 0.4039], ["Be", 0.9079, 0.8057, 0.4989], ["O", 0.6004, 0.8597, 0.0351], ["O", 0.3664, 0.0784, 0.8687], ["Y", 0.9501, 0.7232, 0.2721], ["O", 0.2617, 0.5341, 0.8706], ["O", 0.677, 0.0498, 0.2089], ["O", 0.0597, 0.9721, 0.6199], ["Y", 0.6093, 0.2465, 0.228], ["O", 0.8277, 0.4131, 0.4527], ["Be", 0.4536, 0.9864, 0.7963], ["Y", 0.6606, 0.9025, 0.6713], ["O", 0.2172, 0.9926, 0.0471], ["O", 0.6209, 0.1937, 0.6573], ["Y", 0.1713, 0.3484, 0.94], ["Y", 0.5122, 0.9304, 0.1927], ["O", 0.4201, 0.9712, 0.4048], ["O", 0.7367, 0.7781, 0.8108], ["Y", 0.6887, 0.6256, 0.2593], ["Y", 0.4585, 0.4357, 0.4387], ["Y", 0.3557, 0.7938, 0.6784], ["O", 0.6327, 0.0047, 0.4912], ["O", 0.5353, 0.7888, 0.5663], ["O", 0.7807, 0.7894, 0.2012], ["O", 0.7238, 0.4773, 0.9195], ["O", 0.8664, 0.1289, 0.3762]]}, "run_times": ["r²SCAN and HSE06 on the channel's crystal in our DFT code (8 atoms): 8 s on 16 vCPUs (Intel Xeon).", "melt, quench and vibrations of the glass with PET-MAD, 6 runs (117 atoms): 1,626 to 2,444 s each on 4 vCPUs (AMD EPYC).", "r²SCAN relaxation of the glass in our DFT code, 6 runs (117 atoms): 111 to 686 s each on 16 vCPUs (AMD EPYC, Intel Xeon).", "levels of the glass in our DFT code, once with HSE06 and twice with dielectric-dependent PBE0, 6 runs (117 atoms): 167 to 436 s each on 16 vCPUs (AMD EPYC, Intel Xeon).", "melt and quench of the insulator on the channel with PET-MAD, 10 runs (288 atoms): 815 to 1,579 s each on 16 vCPUs (AMD EPYC, Intel Xeon).", "r²SCAN relaxation of the stack in our DFT code, 10 runs (384 atoms): 154 to 683 s each on 16 vCPUs (AMD EPYC, Intel Xeon)."]}